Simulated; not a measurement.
{"formula": "ScTi2N", "space_group": "Cmmm", "property": "Bader charges", "method": {"name": "r²SCAN, with Bader's analysis of the density", "program": "our DFT code", "known_error": "In our tests on over 100 crystals, our DFT code's and VASP's mean charges of an element differed by 0.01 e in the median, and by about 0.3 e at most, in perchlorates, where our DFT code's match a calculation with all the electrons."}, "notes": ["A Bader charge is not an oxidation state: in a salt it's usually smaller, and in an alloy it also counts how the atoms share the space.", "Our own script averages the atoms' charges, and gives any maximum of the density on a bond between two like atoms of a non-metal or metalloid to those atoms.", "Electrons between the atoms, as in an electride, count as an atom's unless the density has a maximum there."], "structure": {"cell": {"a": 4.588, "b": 8.675, "c": 3.039}, "sites": [["Sc", "2a", 0, 0, 0], ["Ti", "4j", 0, 0.3415, 0.5], ["N", "2b", 0.5, 0, 0]], "relaxed_in": "r²SCAN", "starting_structure": "a calculated one from the Alexandria database"}, "values": {"mean_charges_e": {"Sc": 1.31, "Ti": 0.34, "N": -2.0}, "mean_basin_volumes_Å3": {"Sc": 12.3, "Ti": 17.7, "N": 12.8}}, "ground_state": {"method": "r²SCAN", "program": "our DFT code", "energy_above_hull_meV_per_atom": 77, "magnetic_order": "none"}, "run_times": {"this_property": ["Our DFT code, r²SCAN single point with Bader charges (4 atoms, 3,672 k-points): 28 s on 4 vCPUs (AMD EPYC)."]}}